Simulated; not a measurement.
{"material": "amorphous Sn₅₃Zn₂₄Ga₂₃ oxide", "family": "amorphous oxide semiconductors", "design": {"base": "Sn", "second": "Ga", "second_percent": 23, "third": "Zn", "third_percent": 24, "fourth": null, "fourth_percent": 0}, "nominal_atomic_percent": {"Ga": 8.7, "O": 62.19, "Sn": 20.04, "Zn": 9.07}, "method": "The learned potential PET-MAD-S 1.6 cooled 6 melts of about 100 atoms (starting temperature 3500 to 4100 K) at 76 to 91 K/ps, with its pressure corrected to DFT's, to 45% of their starting temperature, and then to 300 K in a few ps. r²SCAN+rVV10 then relaxed each glass's atoms and volume at 0 K. Springs kept the hot anions from pairing. So fast a quench leaves more disorder than a real glass has, and the composition may really crystallise or unmix. VASP then calculated the cells in r²SCAN+rVV10 at one k-point, without spin. A cell counts as relaxed if no force is over 0.15 eV/Å. A learned potential proposes how the ions follow a strain or a field, and directions in which it slides are pinned. That can leave one cell's modulus a fifth too high. The moduli are Voigt's averages, an upper bound. Neighbours are counted within 1.32 times the cation's usual distance to its three nearest anions, and their means are over the cations. The mean bond length averages each kind of bond's median. The formation energy is from the elements' crystals and molecules, whose runs had their own cutoff and k-meshes, with no correction. The electrons' responses are plain r²SCAN's. ε∞ is from our DFT code, by perturbation theory on a 3×3×3 mesh, with the cells as VASP had relaxed them. The ions' part of κ is VASP's, with Born charges from a finite field at one k-point. The spectrum is VASP's, of independent electrons on a 3×3×3 mesh, with the empty bands raised by HSE06's shift. Tauc's line is fitted where α is 30,000 to 200,000 per cm, and no gap is given where it ends well below the cells' lowest transitions. The index is at 633 nm, from our DFT code's ε∞, with that spectrum's dispersion.", "check_against_measurements": {"summary": "Against measurements on dense films and bulk glasses of oxides and oxynitrides, this method's mean error, and its root-mean-square error in a change, were: density 1% low and 5% (45 cases); Young's modulus 18% low and 21% (29 cases); index 1% high and 3% (34 cases); dielectric constant κ 3% low and 37% (76 cases); Tauc gap 13% low and 23% (31 cases, and 1 with no value). Over amorphous materials of all sorts, they were 1% high and 2% for 50 bond lengths, and 1% high and 13% for 53 coordination numbers. No formation energy or thermal conductivity was compared. Those cases had ε∞ from VASP's finite field at one k-point, so the index and κ with our DFT code's ε∞ haven't been compared with measurements.", "properties": {"density": {"bar": "met", "least_change_taken_as_resolved": "12%"}, "Young's modulus": {"bar": "missed, with an error in a change of 21% (23% among films), against a bar of 11% and 64% for predicting no change", "least_change_taken_as_resolved": "26%"}, "refractive index": {"bar": "missed, with an error in a change of 4.1% among films, against a bar of 3.5% and 19% for predicting no change", "least_change_taken_as_resolved": "7%"}, "dielectric constant κ": {"bar": "missed, with an error in a change of 37% (45% among films), against a bar of 15% and 90% for predicting no change", "least_change_taken_as_resolved": "57%"}, "mean bond length": {"bar": "missed, with an error in a change of 2.7% among films, against a bar of 2% and 22% for predicting no change", "least_change_taken_as_resolved": "4%"}, "mean coordination number": {"bar": "missed, with an error in a change of 13% (15% among films), against a bar of 10% and 69% for predicting no change", "least_change_taken_as_resolved": "17%"}}}, "density_g_per_cm3": {"mean": 6.18, "standard_error": 0.056, "cells": 6}, "youngs_modulus_gpa": {"mean": 122.547, "standard_error": 2.753, "cells": 6}, "refractive_index": {"mean": 2.081, "standard_error": 0.011, "cells": 4}, "static_dielectric_constant": {"mean": 13.745, "standard_error": 0.704, "cells": 4}, "mean_coordination": {"mean": 5.199, "standard_error": 0.035, "cells": 6}, "mean_bond_length_angstrom": {"mean": 2.02, "standard_error": 0.003, "cells": 6}, "formation_energy_ev_per_atom": {"mean": -1.775, "standard_error": 0.006, "cells": 6}, "reuss_lower_bound_on_youngs_modulus_gpa": 116.139, "neighbours": {"Ga": {"O": {"number": 4.712, "median_distance_angstrom": 1.905}}, "O": {"Ga": {"number": 0.659, "median_distance_angstrom": 1.905}, "Sn": {"number": 1.858, "median_distance_angstrom": 2.063}, "Zn": {"number": 0.642, "median_distance_angstrom": 2.016}}, "Sn": {"O": {"number": 5.758, "median_distance_angstrom": 2.063}}, "Zn": {"O": {"number": 4.426, "median_distance_angstrom": 2.016}}}, "notes_on_the_results": {"remarks": ["HSE06's highest filled and lowest empty levels at Γ, which may be a defect's, lie 2.69, 2.32, 2.38, 2.13 eV apart in the cells. It puts the six levels on each side of the gap 1.19 eV further apart, on average, than r²SCAN does.", "No Tauc gap is given, since the fitted line ends below the cells' lowest transitions.", "The cells' own indices are 2.070, 2.105, 2.057, 2.092, and those cells' mean density is 6.117 g/cm³."]}, "run_times": ["r²SCAN response to a field in our DFT code, 4 runs (98 to 103 atoms): 26 to 29 s each on one H100."]}